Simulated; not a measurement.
{"formula": "Ba8In8O19", "space_group": "Cm", "property": "point defect", "of": {"defect": "S on O's site", "site": ["O", "4b", 0.2832, 0.39, 0.2181]}, "method": {"name": "r²SCAN supercell at one k-point, searched from several starting structures in PBEsol, corrected for its size, and set against HSE06's band edges", "program": "VASP 6.6.1, with our DFT code for the band edges and the permittivity, and pydefect 0.10.1 for the correction"}, "notes": ["An electron that might trap itself beside it wasn't sought. Only the nearest neighbours are listed, so longer bonds may be left out.", "The remaining notes are on the crystal's structure and ground state.", "The gap of an oxide of Zn, Cd, In or tetravalent Sn in r²SCAN is often half the real one."], "caution": "Some of these results are doubtful; see the notes after them.", "structure": {"cell": {"a": 8.632, "b": 16.593, "c": 8.498, "beta": 91.66}, "sites": [["Ba", "4b", 0, 0.1372, 0], ["Ba", "4b", -0.0008, 0.36, 0.5024], ["Ba", "4b", 0.0183, 0.3614, 0.9884], ["Ba", "4b", 0.0235, 0.1454, 0.4871], ["In", "2a", 0.2398, 0, 0.7801], ["In", "2a", 0.3007, 0, 0.2261], ["In", "2a", 0.7503, 0, 0.3308], ["In", "2a", 0.8013, 0, 0.6852], ["In", "4b", 0.2585, 0.2526, 0.2419], ["In", "4b", 0.2576, 0.2527, 0.7441], ["O", "2a", 0.0053, 0, 0.8278], ["O", "2a", 0.365, 0, 0.9926], ["O", "2a", 0.5077, 0, 0.3554], ["O", "4b", 0.0074, 0.2412, 0.7469], ["O", "4b", 0.008, 0.2595, 0.2471], ["O", "4b", 0.2162, 0.1133, 0.2605], ["O", "4b", 0.2198, 0.3883, 0.7602], ["O", "4b", 0.2604, 0.2583, 0.4926], ["O", "4b", 0.2619, 0.243, 0.9933], ["O", "4b", 0.275, 0.1144, 0.702], ["O", "4b", 0.2832, 0.39, 0.2181]], "relaxed_in": "r²SCAN", "starting_structure": "a calculated one from the Materials Project"}, "values": {"stable_charges": null, "transition_levels": null, "formation_energy_with_fermi_level_at_valence_band_top_eV": null, "formation_energy_with_fermi_level_in_mid_gap_eV": null}, "ground_state": {"method": "r²SCAN", "program": "our DFT code", "energy_above_hull_meV_per_atom": 15, "magnetic_order": "none"}, "notes_on_the_results": {"notes": ["Charges from +2 to −2 were calculated, in a supercell of 105 atoms whose images lie 12.3 Å apart. There, at one mean-value k-point, away from Γ, VASP relaxed 20 defect structures with PBEsol, and then, with r²SCAN, the best at each charge that the defect held. A relaxation stops, often at its first step in the second functional, once it is predicted to gain under 4 meV more in the first or 8 meV in the second, and that gain is counted. One that runs out of steps may have up to 50 meV left. The size correction (after Kumagai and Oba) uses a static permittivity of 13.6 to 19.7 by axis. Of three sites it is on the one that is lowest at a charge of 0, by 0.30 and 1.54 eV in PBEsol. Its other charges were started only there, and on another site its levels may differ. Of the eleven sites that O has, only three were calculated.", "The band edges are HSE06's, by our DFT code, 2.5 eV apart. Aligned by the mean electrostatic potential, HSE06's valence-band top lies 0.45 eV below r²SCAN's, and its conduction-band bottom 0.21 eV above r²SCAN's, whose gap is 1.85 eV with the supercell's settings. Unless it is said below, a deep level stays put while those edges move, so its depth changes by that edge's shift.", "The defect's levels aren't settled, since the search for a trapped hole found only one that has at most a quarter of its orbital on any one atom, and whose depth this method can't give. Such a carrier can still be a small polaron that one atom shares with its neighbours. By r²SCAN or r²SCAN+rVV10, with the self-interaction taken out, most that we examined had over two thirds of their orbital on seven atoms.", "What follows is what came out all the same, and none of it is settled. As the Fermi level rises through the gap, the defect's charge goes from +2 to 0, then −2. (+2/0) isn't settled: at a charge of +1, its electron might trap itself in so polar a crystal, and no distortion that would trap it was calculated. Whatever that state's energy, the charges +2 and 0 cross 0.92 eV above the valence-band top and 1.59 eV below the conduction-band bottom. The charge of 0 may not be stable at all, since the state at a charge of +1 may lie lower. (0/−2) lies 2.39 eV above the valence-band top and 0.12 eV below the conduction-band bottom. It takes more than one electron at once, but there the charge −1 lies 0.06 eV higher, so near that a negative U isn't shown.", "At a charge of 0, it has 2 In at 2.39 to 2.69 Å, where O had 2 In at 2.08 to 2.30 Å, and lies 0.3 Å off the site. At a charge of +2, it has 2 In at 2.45 to 2.55 Å and 1 Ba at 2.97 Å, where O had 2 In at 2.08 to 2.30 Å and 1 Ba at 2.71 Å (of which 1 In is now 4.02 Å away), and lies 1.7 Å off the site, and one O atom has moved 1.1 Å away from the defect's site. At a charge of −2, it has 2 In at 2.38 to 2.69 Å, where O had 2 In at 2.08 to 2.30 Å, and lies 0.3 Å off the site.", "Formation energy, not settled: 0.93 eV with the Fermi level in mid-gap (−0.91 eV at the valence-band top and 0.68 eV at the conduction-band bottom), under the conditions of growth that favour the defect most, with chemical potentials, counted from the elements at 0 K, of −2.34 eV for S and −3.16 eV for O, in equilibrium with solid Ba₃In₂O₆ from the Materials Project, solid BaIn₂O₄ from OQMD and solid BaS from the Materials Project. Where the energy is below zero, the defect would form until it had moved the Fermi level. These energies put the crystal 15 meV per atom above its competing phases of other formulas, which is within the functional's error, so it is taken as level with them, which narrows the chemical potentials' range or fixes them.", "At a charge of −2 the defect can capture a hole from the valence-band top, which frees 2.33 eV. Its luminescence isn't settled, since its levels aren't, so these numbers are only for information. The atoms then move, by 5.5 amu^½ Å in mass-weighted distance, and give 0.75 eV to phonons, so the emission peaks at 1.59 eV. Of that relaxation, 0.17 eV is the correction for the cell's size, mostly for the ions' polarisation beyond it. The motion and its forces are only those within the cell. By the forces that set off that motion, the phonons' mean energy is 42 meV, and so the Huang–Rhys factor is 18. That makes the band 0.42 eV wide at half its height in the cold, and 0.51 eV at 300 K. The two states' parabolas cross 0.84 eV up, which is the classical barrier to capture without light. Any error in HSE06's gap passes into these energies. This capture is at the level (−1/−2), 2.33 eV above the valence-band top and 0.18 eV below the conduction-band bottom. That isn't among the levels above, since the state at a charge of −1 misses being stable by 0.06 eV where it comes nearest. In that state, with one unpaired electron and 45% of the atoms' spin on one In and two O, it has 2 In at 2.38 to 2.69 Å, where O had 2 In at 2.08 to 2.30 Å, and lies 0.3 Å off the site.", "That near the conduction-band bottom, and at so high a charge, (0/−2) may not lie in the gap at all, given the error of the correction for the cell's size.", "These further numbers aren't settled. A state at a charge of +1 isn't counted, since a carrier might trap itself more deeply. If it is counted, then by r²SCAN's own states, at +2, +1, 0, −1 and −2, the metastable (+2/+1) lies 1.14 eV below the conduction-band bottom. At a charge of +1 the search for a trapped hole found one that is bound by 0.65 eV, but only 16% of it lies on its leading atom. The distortion that traps the hole costs 0.75 eV, so that its light would peak at 1.11 eV."], "on_the_method": {"known_error": "This sort of defect wasn't checked systematically, but donors' levels deeper than 0.1 eV were 0.4 eV from measured ones on average, and anion vacancies' 0.6 eV; formation energies were 0.5 eV off for Schottky and Frenkel pairs, nearly all in halides, and a like calculation of neutral oxygen vacancies was 0.8 eV off."}}, "run_times": {"this_property": ["Our DFT code, r²SCAN single point (35 atoms, 16 k-points): 36 s on 4 vCPUs (AMD EPYC).", "Our DFT code, HSE06 single point with band energies (35 atoms, 3×3×3 k-mesh, bands at 3 k-points): 5.3 min on 32 vCPUs (AMD EPYC).", "Our DFT code, r²SCAN single point with band energies (35 atoms, 32 k-points, bands at 4 k-points): 23 s on 16 vCPUs (AMD EPYC).", "Our DFT code, r²SCAN DFPT Γ-point phonons, permittivity and Born charges with their ground state (35 atoms, 32 k-points, further k-points of its own for the field's response): 4.5 min on 16 vCPUs (AMD EPYC).", "pydefect, finite-size charge corrections, 31 runs: 2 to 7 s each on 4 vCPUs (AMD EPYC), summing to 98 s.", "Its runs, timed or not, include those on the perfect crystal, and any on an element, but not those behind its hull of competing phases."]}}